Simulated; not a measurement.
{"subject": "InGaZnO₄ with B on 11.1% of the Zn sites (1.4×10²¹ cm⁻³)", "series": ["Dopants on 11.1% of the Zn sites of InGaZnO₄ (1.4×10²¹ cm⁻³)", "B on Zn in InGaZnO₄"], "host": {"name": "InGaZnO₄", "space_group": "R3m", "conventional_vectors_ang": {"a": [-1.655, 2.867, 0.0], "b": [3.311, 0.0, 0.0], "c": [0.0, 0.0, -25.765]}, "about": "Its lattice was relaxed beforehand in our DFT code, with r²SCAN. It's a crystal with its Ga and Zn in separate layers. Real IGZO has those mixed, and in transistors is mostly amorphous.", "conduction_edge_at": "Γ", "valence_edge_at": "0.33 of the way from Γ to Z"}, "cell": {"about": "One neutral dopant in a periodic cell with the undoped lattice, so the dopants form an ordered array, all of them substitutional, with no pairs, clusters or compensating defects. It doesn't show whether so much can be dissolved, or how much of it would be active in a real sample. In particular, one neutral dopant can't form a negative DX centre by taking another's electron.", "formula": "Zn8In9Ga9O36B", "nearest_dopants_apart_ang": 9.9, "vectors_ang": [[-4.966, 8.601, 0.0], [9.932, 0.0, 0.0], [4.966, -0.956, -8.588]]}, "structure": {"method": "r²SCAN in VASP 6.6.1 (our patched build), on a k-mesh of 3×3×3, through Γ, with our own optimiser. PBEsol first relaxed 6 starts with no symmetry in a cell of 63 atoms: the dopant on its site, with its neighbours moved out or in, with a bond broken in either of two ways, and shaken. r²SCAN then relaxed the lowest few there, each with the symmetry that it nearly had, and the best once more with no symmetry and a bond stretched. A form with less symmetry is taken only if it's lower by about 0.03 eV. In r²SCAN, a dopant whose valence differs from the replaced atom's began with a moment, and unless one is given lost it, or was lower without it. A hybrid's own relaxation, which wasn't run, might trap a carrier that this leaves free.", "site": "Zn site, beside 4 O", "point_group": "m", "dopant's_move_ang": 0.07, "bonds_ang": ["O 1.541", "O 1.541", "O 1.546", "O 1.558"], "the_replaced_atom's_bonds_ang": ["O 1.969", "O 1.993", "O 1.993", "O 1.993"], "atoms_near_the_dopant_ang": ["B 0.000 0.000 0.000", "O -1.265 -0.724 0.500", "O 1.265 -0.724 0.500", "O 0.000 0.011 -1.546", "O 0.000 1.471 0.514", "O 0.000 -0.005 2.827", "Ga 0.000 1.854 2.623", "Zn -1.623 2.793 0.082", "Zn 1.623 2.793 0.082", "Ga -1.614 -0.925 2.645", "Ga 1.614 -0.925 2.645", "Zn 1.607 -2.813 0.098", "Zn -1.607 -2.813 0.098", "Zn 3.246 0.014 0.101", "Zn -3.246 0.014 0.101", "In -1.648 -0.951 -2.841", "In 1.648 -0.951 -2.841", "In 0.000 1.921 -2.956", "O -1.633 2.860 -1.892", "O 1.633 2.860 -1.892", "O 1.631 -2.879 -1.873", "O -1.631 -2.879 -1.873", "O 3.316 0.001 -1.868", "O -3.316 0.001 -1.868", "O 3.323 1.929 0.622", "O -3.323 1.929 0.622", "O 0.000 -3.841 0.634", "O -1.664 -2.797 2.443", "O 1.664 -2.797 2.443", "O 3.262 -0.027 2.456", "O -3.262 -0.027 2.456", "O 1.612 2.834 2.485", "O -1.612 2.834 2.485"], "other_forms": [{"energy_over_it_eV": 0.02, "site": "Zn site, beside 4 O", "point_group": "1", "keeps_the_site's_symmetry": false, "dopant's_move_ang": 0.61, "bonds_ang": ["O 1.405", "O 1.412", "O 1.429", "O 2.675"]}], "notes": ["This cell's shape keeps only a mirror of the crystal's symmetry.", "Another site or form lies close, and the other methods might prefer it."]}, "lattice_strain": {"method": "r²SCAN in VASP 6.6.1 (our patched build): the doped cell's stress, less the undoped cell's and corrected for the plane waves' cutoff and the forces left on its atoms, over the host's stiffness. This is the strain that would free the cell, to first order, averaged over the dopant's orientations. It includes the free carriers' own effect. The bands below are at the undoped lattice, and the gap's further change is the undoped host's under this strain, in r²SCAN.", "known_error": "Against measured lattices, for 17 dopants in Si, Ge, diamond, GaAs, GaSb and two oxides, the median error in the strain over the dopants' density was 0.25 Å³, or 9%, with every sign right, which passed our check. In those oxides, Nb's in SrTiO₃ was 1% too large, and Sn's in In₂O₃ 37% too small. It has no layered host.", "mean_linear_strain_percent": -0.42, "by_axis_percent": {"across c": -0.165, "along c": -0.93}, "linear_strain_over_the_dopants'_density_ang3": -3.08, "gap's_further_change_eV": 0.061}, "bands": {"method": "Each method is a self-consistent run in VASP 6.6.1 (our patched build) on the structure above, with a Gaussian smearing of 0.08 eV and no spin–orbit coupling. Our own script unfolds its orbitals by projecting them on the host's Bloch states. A doped cell's band edge is where most of the weight of the host's edge state has gone, so the dopant's own states may lie in the gap beyond it. Where the dopant splits degenerate states, an edge or valley is the mean of those that fold onto one k-point of the cell. Changes are from the same cell with no dopant, and an edge's own shift is against the mean potential at the cores of the host's atoms beyond the dopant's neighbours. A share on an atom is that of the weight within all the atoms' spheres. Carriers count as free where over half of their orbital (or 35%, if that gives a whole number of them) lies on the host's few states nearest the edge, or nearly all on its nearest dozen, and the edge itself holds some. Two filled orbitals that share one such state evenly count as one. The plane waves reach 430 eV, with the PAW files B_GW, Ga_d_GW, In_d_GW, O_GW and Zn_GW. The undoped host's Fermi surface for that many carriers comes from fine k-meshes of its primitive cell, in the same method, at 0 K, and gives the rigid bands' values. The unfolded band's shift and slope at one pair of k-points then give the values with the dopant, and those with the same carriers in a uniform background in its place. Those points lie away from the array's Bragg planes, on HSE06's surface for the nearest of 0.5, 1, 2 or 3 carriers in the cell. An ordered array also slows an orbital just by mixing in the host's states that it folds nearby, as a random alloy wouldn't. So the slope is divided by that which the same mixture of up to 14 of the nearest would have in the rigid bands. The Fermi level and the edges keep the array's repulsion between those states, except among nearly level ones, whose mean is taken. The optical mass is ne²/ε₀ωp², with ωp unscreened, so a measured plasma edge lies lower by about √ε∞. It has no enhancement by phonons. None of these functionals has the carriers' dynamical screening, which narrows a real doped crystal's gap, and only the hybrid has part of their exchange. The absorption edge is the lowest vertical transition that the carriers don't block, whether or not it's allowed, with no excitons or band tails. The band that holds no carriers is taken to shift as its edge does. The array folds host states near the conduction edge onto each other, and the dopant's self-consistent potential mixes them. The scattering potential is the root-mean-square matrix element between those that first become nearly level, about 1.51 eV from the edge and 0.73 Å⁻¹ apart, times the cell's volume. Where a second band is nearly level at the same wavevector, the mean includes the element with it too, which may be zero by symmetry. In the Born approximation the rate of scattering between them goes as its square. It isn't a mobility, and says nothing of scattering between other states. It's left out where the dopant mixes them strongly with further levels.", "known_error": "The masses missed our check against measured plasma energies: for 10 pairs of host and dopant, HSE06's median error was 32%, and the meta-GGAs' 19 to 34%. In HSE06, Mo in In₂O₃ got no mass, and counts as a miss. P in Ge was within 1%, Sn in In₂O₃ about 10% too light, C in GaAs 45% too heavy, and Nb in SrTiO₃ 65% too light. Two labs' masses for Al in ZnO themselves differ by a factor of 1.8. The rise of the absorption edge, or of the Fermi level over the valence edge, missed our check: for 10 donors in oxides and GaN, HSE06's was always above the measured one, by a median of 0.24 eV, or 82%, and the meta-GGAs' by 0.23 to 0.29 eV. It had the right order in 39 of the 41 pairs of one lab's samples that differ by over 0.05 eV. The gap's narrowing by carriers missed our check: for Si in β-Ga₂O₃ and Zn in GaAs, HSE06 gave only about 12% of that inferred from measurements, and the meta-GGAs about 5%. In our tests on F in ZnO and Al in Si, a cutoff of 620 eV with finer grids moved the meta-GGAs' change of gap, Fermi level and mass by at most 1%. For Al in 54 atoms of Si, a finer k-mesh moved HSE06's by 3%, 1% and under 1%. The array's shape matters. For 147 dopants in two shapes of cell, scaled to one concentration, r²SCAN's change of gap differed by a median of 0.012 eV (28% of it), and for one in ten by over 0.04 eV, or more than its own size. Between two shapes of cell, for 120 donors and acceptors in r²SCAN, the dopant's effect on the Fermi level differed by a median of 0.006 eV (2% of its depth), and for one in ten by over 0.04 eV (9%). Its effect on the mass differed by under 4% of the mass for nine in ten.", "HSE06, a screened hybrid": {"k_mesh": "2×2×2, shifted off Γ", "spin": "It was run without spin.", "outcome": "Each dopant gives 1 free electron to the host's conduction band, or 1.4×10²¹ cm⁻³.", "undoped_gap_eV": 2.995, "gap_change_eV": -0.16, "conduction_edge": {"shift_eV": -0.224, "weight_kept_percent": 97, "on_the_dopant_percent": 0.7}, "valence_edge": {"shift_eV": -0.063, "weight_kept_percent": 65, "on_the_dopant_percent": 0.0}, "free_electrons": {"with_the_dopant": {"fermi_level_above_the_conduction_edge_eV": 1.353, "fermi_level_above_the_valence_edge_eV": 4.187, "absorption_edge's_rise_eV": 1.202, "optical_mass_in_electron_masses": 0.451, "unscreened_plasma_energy_eV": 2.04}, "undoped_in_a_uniform_background": {"gap_change_eV": -0.13, "fermi_level_above_the_conduction_edge_eV": 1.374, "absorption_edge's_rise_eV": 1.253, "optical_mass_in_electron_masses": 0.441, "unscreened_plasma_energy_eV": 2.06}, "undoped_with_rigid_bands": {"fermi_level_above_the_conduction_edge_eV": 1.329, "absorption_edge's_rise_eV": 1.338, "optical_mass_in_electron_masses": 0.453, "optical_mass_by_axis": {"across c": 0.424, "along c": 0.526}, "unscreened_plasma_energy_eV": 2.04, "states_at_the_fermi_level_per_eV_cm3": 2e+21}}, "band_at_the_fermi_surface": {"slope_over_the_undoped_band's": 1.01, "with_only_the_seven_nearest_put_down_to_the_array": 1.01, "with_the_array's_own_slowing": 1.0, "weight_kept_percent": 94, "on_the_dopant_percent": 0.4, "on_the_replaced_atom_when_undoped_percent": 0.9}, "scattering_potential_for_electrons_eV_ang3": 16.0}, "r²SCAN, a meta-GGA": {"k_mesh": "5×5×5, through Γ", "spin": "It was run without spin.", "outcome": "Each dopant gives 1 free electron to the host's conduction band, or 1.4×10²¹ cm⁻³.", "undoped_gap_eV": 1.749, "gap_change_eV": 0.006, "conduction_edge": {"shift_eV": -0.09, "weight_kept_percent": 97, "on_the_dopant_percent": 0.7}, "valence_edge": {"shift_eV": -0.096, "weight_kept_percent": 68, "on_the_dopant_percent": 0.0}, "free_electrons": {"with_the_dopant": {"fermi_level_above_the_conduction_edge_eV": 1.321, "fermi_level_above_the_valence_edge_eV": 3.076, "absorption_edge's_rise_eV": 1.336, "optical_mass_in_electron_masses": 0.474, "unscreened_plasma_energy_eV": 1.99}, "undoped_in_a_uniform_background": {"gap_change_eV": -0.002, "fermi_level_above_the_conduction_edge_eV": 1.344, "absorption_edge's_rise_eV": 1.351, "optical_mass_in_electron_masses": 0.463, "unscreened_plasma_energy_eV": 2.01}, "undoped_with_rigid_bands": {"fermi_level_above_the_conduction_edge_eV": 1.338, "absorption_edge's_rise_eV": 1.346, "optical_mass_in_electron_masses": 0.464, "optical_mass_by_axis": {"across c": 0.444, "along c": 0.512}, "unscreened_plasma_energy_eV": 2.01, "states_at_the_fermi_level_per_eV_cm3": 2.1e+21}}, "band_at_the_fermi_surface": {"slope_over_the_undoped_band's": 0.98, "with_only_the_seven_nearest_put_down_to_the_array": 0.98, "with_the_array's_own_slowing": 0.98, "weight_kept_percent": 94, "on_the_dopant_percent": 0.4, "on_the_replaced_atom_when_undoped_percent": 0.8}, "scattering_potential_for_electrons_eV_ang3": 13.0}, "TASK, a meta-GGA made for band gaps": {"k_mesh": "5×5×5, through Γ", "spin": "It was run without spin.", "outcome": "Each dopant gives 1 free electron to the host's conduction band, or 1.4×10²¹ cm⁻³.", "undoped_gap_eV": 2.672, "gap_change_eV": -0.031, "conduction_edge": {"shift_eV": -0.138, "weight_kept_percent": 97, "on_the_dopant_percent": 0.7}, "valence_edge": {"shift_eV": -0.107, "weight_kept_percent": 68, "on_the_dopant_percent": 0.0}, "free_electrons": {"with_the_dopant": {"fermi_level_above_the_conduction_edge_eV": 1.237, "fermi_level_above_the_valence_edge_eV": 3.877, "absorption_edge's_rise_eV": 1.217, "optical_mass_in_electron_masses": 0.482, "unscreened_plasma_energy_eV": 1.97}, "undoped_in_a_uniform_background": {"gap_change_eV": -0.034, "fermi_level_above_the_conduction_edge_eV": 1.262, "absorption_edge's_rise_eV": 1.239, "optical_mass_in_electron_masses": 0.47, "unscreened_plasma_energy_eV": 2.0}, "undoped_with_rigid_bands": {"fermi_level_above_the_conduction_edge_eV": 1.249, "absorption_edge's_rise_eV": 1.26, "optical_mass_in_electron_masses": 0.474, "optical_mass_by_axis": {"across c": 0.443, "along c": 0.549}, "unscreened_plasma_energy_eV": 1.99, "states_at_the_fermi_level_per_eV_cm3": 2.1e+21}}, "band_at_the_fermi_surface": {"slope_over_the_undoped_band's": 0.98, "with_only_the_seven_nearest_put_down_to_the_array": 0.98, "with_the_array's_own_slowing": 0.98, "weight_kept_percent": 94, "on_the_dopant_percent": 0.4, "on_the_replaced_atom_when_undoped_percent": 0.8}, "scattering_potential_for_electrons_eV_ang3": 14.0}, "LAK, a meta-GGA made for gaps and bonding": {"k_mesh": "5×5×5, through Γ", "spin": "It was run without spin.", "outcome": "Each dopant gives 1 free electron to the host's conduction band, or 1.4×10²¹ cm⁻³.", "undoped_gap_eV": 1.981, "gap_change_eV": 0.013, "conduction_edge": {"shift_eV": -0.085, "weight_kept_percent": 97, "on_the_dopant_percent": 0.6}, "valence_edge": {"shift_eV": -0.098, "weight_kept_percent": 68, "on_the_dopant_percent": 0.0}, "free_electrons": {"with_the_dopant": {"fermi_level_above_the_conduction_edge_eV": 1.293, "fermi_level_above_the_valence_edge_eV": 3.287, "absorption_edge's_rise_eV": 1.314, "optical_mass_in_electron_masses": 0.473, "unscreened_plasma_energy_eV": 1.99}, "undoped_in_a_uniform_background": {"gap_change_eV": 0.017, "fermi_level_above_the_conduction_edge_eV": 1.312, "absorption_edge's_rise_eV": 1.337, "optical_mass_in_electron_masses": 0.463, "unscreened_plasma_energy_eV": 2.02}, "undoped_with_rigid_bands": {"fermi_level_above_the_conduction_edge_eV": 1.309, "absorption_edge's_rise_eV": 1.317, "optical_mass_in_electron_masses": 0.464, "optical_mass_by_axis": {"across c": 0.443, "along c": 0.511}, "unscreened_plasma_energy_eV": 2.01, "states_at_the_fermi_level_per_eV_cm3": 2.1e+21}}, "band_at_the_fermi_surface": {"slope_over_the_undoped_band's": 0.98, "with_only_the_seven_nearest_put_down_to_the_array": 0.98, "with_the_array's_own_slowing": 0.98, "weight_kept_percent": 94, "on_the_dopant_percent": 0.4, "on_the_replaced_atom_when_undoped_percent": 0.9}, "scattering_potential_for_electrons_eV_ang3": 13.0}, "agreement": "The methods agree on the number of free carriers. At the undoped lattice the gap narrows in HSE06 and TASK, and changes by no more than 0.01 eV in r²SCAN, and widens in LAK. Against the rigid bands', the optical mass changes by no more than 8% in HSE06, r²SCAN, TASK and LAK."}, "run_times": ["PBEsol relaxation of a doped cell in VASP, 6 runs (63 atoms): 547 to 890 s each on 8 vCPUs (AMD EPYC).", "r²SCAN relaxation of a doped cell in VASP, 3 runs (63 atoms): 3,513 to 7,208 s each on 32 vCPUs (AMD EPYC, Intel Xeon).", "r²SCAN bands of the doped cell in VASP (63 atoms): 2,065 s on 32 vCPUs (AMD EPYC).", "r²SCAN stress of the doped cell in VASP (63 atoms): 3,814 s on 32 vCPUs (AMD EPYC).", "r²SCAN stress of the undoped cell in VASP (63 atoms): 3,792 s on 32 vCPUs (AMD EPYC).", "r²SCAN bands of the undoped cell in VASP (63 atoms): 2,263 s on 32 vCPUs (AMD EPYC).", "r²SCAN bands of the undoped cell with carriers in a uniform background in VASP (63 atoms): 2,370 s on 32 vCPUs (AMD EPYC).", "TASK bands of the doped cell in VASP (63 atoms): 4,779 s on 32 vCPUs (AMD EPYC).", "TASK bands of the undoped cell in VASP (63 atoms): 4,301 s on 32 vCPUs (AMD EPYC).", "TASK bands of the undoped cell with carriers in a uniform background in VASP (63 atoms): 6,111 s on 32 vCPUs (AMD EPYC).", "LAK bands of the doped cell in VASP (63 atoms): 1,609 s on 32 vCPUs (Intel Xeon).", "LAK bands of the undoped cell in VASP (63 atoms): 1,437 s on 32 vCPUs (Intel Xeon).", "LAK bands of the undoped cell with carriers in a uniform background in VASP (63 atoms): 2,678 s on 32 vCPUs (AMD EPYC).", "HSE06 bands of the doped cell in VASP (63 atoms): 6,112 s on 32 vCPUs (AMD EPYC).", "HSE06 bands of the undoped cell in VASP (63 atoms): 5,249 s on 32 vCPUs (AMD EPYC).", "HSE06 bands of the undoped cell with carriers in a uniform background in VASP (63 atoms): 11,354 s on 32 vCPUs (Intel Xeon)."]}